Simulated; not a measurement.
{"step": "Ru(CH2C(CH)CH2)(CO)3* → Ru(CO)3* + CH2C(CH)CH2*", "face": "CsCl-type RuSi(110)", "about": "Part of a network of reactions for the thermal atomic layer deposition of RuSi on itself. The slab was cut from the crystal at rev-vdW-DF2's lattice (a = 2.931 Å), and is 6.3 Å thick, with its lowest 50% of atoms held and Ru and Si outermost. In rev-vdW-DF2 it had the lowest surface energy of 8 endings of 5 low-index faces that aren't polar, each in its smallest cell, at chemical potentials midway between those of the film's equilibria with its two neighbouring solids. In rev-vdW-DF2's tests of this slab with Cl, CO and an adatom, a finer k-mesh than the energies' moved an energy of adsorption by up to 0.03 eV (1.5%), a wider cell (where the site was the same) by 0.02 eV (1.1%), and more held layers by 0.04 eV (2.2%), where the percentages are of those energies' mean size. The film is taken to be this form of the crystal, though it may grow in another, or be amorphous.", "method": "Plane-wave PAW DFT in our DFT code. rev-vdW-DF2 made the structures and vibrations, from starts that learned potentials proposed, and r²SCAN+rVV10, optB88-vdW and RPBE are single points on those structures. optB88-vdW is close kin to rev-vdW-DF2, so their agreement shows little, and RPBE has no dispersion, so it binds large fragments too weakly. A star marks what is adsorbed. Each fragment is alone in its cell on a clean face, where a film that grows is crowded and rough. Energies are electronic, with no zero-point energy unless they say so. The slab is Ru56Si56, with its lowest 56 atoms held, in a cell of 1.70 nm² by 25 Å, with a dipole correction. Its k-mesh is 2×2 shifted for structures and 3×3 for energies, which are extrapolated from a Gaussian smearing of 0.2 eV. Each energy had a search for lower electronic states. rev-vdW-DF2's also tested for a magnet, and the other methods have spin only where it found one. Wavenumbers are with the slab held still, so by the reduced mass the stretch of a bond to one of its atoms is too low, by up to about half where that atom is much the lighter. Reactants and products are each at their lowest found, and apart, from runs that aren't among those timed here. Atoms count as bonded within 1.22 times the sum of their covalent radii plus 0.1 Å, and hollows of different stacking aren't told apart.", "search": "The learned potential PET-MAD began 32 scans, and refined the lowest, which it also tried at 24 other places. Another learned potential climbed from 32 copies of the lowest tops. DFT tried 1 of the lowest paths, and a lower one may exist. Moves between sites and conformers are taken to be faster than the step. One calculator jumped between all these structures, which is the likely cause of any warning on its trajectory's energy.", "known_errors": ["Against 15 barriers of small molecules on Ru, Rh, Ir and NiAl, derived from measurements (three are those of functionals that match molecular beams, one of them RPBE), the mean absolute error was 0.41 eV (46% of the mean size) in rev-vdW-DF2, 0.50 (55%) in r²SCAN+rVV10, 0.35 (39%) in optB88-vdW and 0.16 (18%) in RPBE. On average rev-vdW-DF2 put the 7 from the gas 0.56 eV (77%) too low, the 5 splittings on the surface 0.29 eV (31%) too low and the 3 recombinations 0.28 eV (22%) too high. In rev-vdW-DF2, 29 differences between them of over 0.2 eV (0.87 on average) were 58% off, and 86% had the right sign. So rev-vdW-DF2 missed our pass mark (0.2 eV and 25%, with differences under 50% off and 85% right in sign). RPBE met it. Trends between faces are barely tested. No measured case had a halogen, a precursor or a large ligand, or was on Mo or a silicide.", "In all 26 whole reactions that were checked against tabulated enthalpies (of metal halides, carbonyls and RuO₄), all four methods put the way from the gaseous precursor to the film too far uphill, by a mean 1.6 to 1.9 eV a molecule (47% to 57% of the mean size). Their spread doesn't show this error, and how it's shared among the steps is unknown.", "A random 162 steps were searched again on PET-MAD alone, about three times as hard and from another seed. In rev-vdW-DF2 its top was over 0.1 eV lower (about 14% of a typical barrier) in 24, and that much higher in 11. Only 10 of the lower ones were converged saddles that lead to the products, and those were at most 0.5 eV lower.", "As a test of the program alone, VASP made r²SCAN+rVV10 single points on the same structures for 1099 steps of smaller fragments without spin. Its barriers differed from our DFT code's by a mean 0.004 eV (0.6% of their mean size), and by at most 0.03."], "outcome": "The top is a saddle that was converged on DFT's forces, with a negative curvature along its mode. DFT relaxations from its two sides gave the structures before and after it. Those could stop at 0.05 eV/Å, so either may be a shelf and no true minimum.", "top_above_the_reactants_eV": {"rev-vdW-DF2": 0.91, "r²SCAN+rVV10": 0.83, "optB88-vdW": 1.0, "RPBE": 0.88, "range": "0.17 eV, 19% of their mean size (0.17 eV without RPBE)"}, "reaction_energy_eV": {"rev-vdW-DF2": -0.07, "r²SCAN+rVV10": -0.08, "optB88-vdW": 0.01, "RPBE": -0.2, "range": "0.21 eV, of values near zero (0.09 eV without RPBE)", "signs": "too near zero to tell"}, "rates": {"about": "By transition-state theory, at kT/h over the highest in free energy of the top and the two sides, with no tunnelling, diffusion or count of equivalent paths. Where two fragments meet, a constant is per site, and is to be multiplied by both coverages. The adsorbate's atoms vibrate harmonically on a rigid slab, with imaginary modes and those under 50 cm⁻¹ raised to that, which understates the entropy of what is loosely bound.", "°C": [200, 300, 400], "forward": {"rev-vdW-DF2_zero_point_change_to_the_top_eV": -0.06, "rev-vdW-DF2_prefactor_over_the_top_at_300_°C_per_s": "6.3e+12", "log10_rate_constant_per_s": {"rev-vdW-DF2": [3.6, 5.3, 6.4], "r²SCAN+rVV10": [4.5, 6.0, 7.1], "optB88-vdW": [2.8, 4.5, 5.8], "RPBE": [4.0, 5.6, 6.7], "range": [1.7, 1.5, 1.3], "range_without_RPBE": [1.7, 1.5, 1.3]}}, "backward": {"rev-vdW-DF2_zero_point_change_to_the_top_eV": -0.06, "rev-vdW-DF2_prefactor_over_the_top_at_300_°C_per_s": "2.8e+12", "log10_rate_constant_per_s": {"rev-vdW-DF2": [2.5, 4.3, 5.5], "r²SCAN+rVV10": [3.4, 5.0, 6.1], "optB88-vdW": [2.6, 4.3, 5.5], "RPBE": [1.6, 3.5, 4.8], "range": [1.8, 1.5, 1.3], "range_without_RPBE": [0.9, 0.7, 0.6]}}}, "in_rev-vdW-DF2": {"apart": {"Ru(CH2C(CH)CH2)(CO)3*": "Ru to 2 Ru and 2 Si; C to 1 Ru and 1 Si; C to 1 Ru (×3)", "Ru(CO)3*": "Ru to 2 Ru and 2 Si; C to 1 Ru (×2)", "CH2C(CH)CH2*": "C to 1 Ru and 1 Si; C to 1 Ru (×3)"}, "along_the_path": {"before": {"eV_against_the_top_on_the_structures_mesh": -0.61, "parting_Ru1–C2_Å": 2.14, "bonded": "Ru to 2 Ru and 2 Si; C to 1 Si (×2); C to 1 Ru (×2)"}, "top": {"eV_against_the_top_on_the_structures_mesh": 0.0, "parting_Ru1–C2_Å": 3.43, "bonded": "Ru to 1 Ru and 2 Si; C to 1 Ru and 1 Si (×3); C to 1 Ru (×2)"}, "after": {"eV_against_the_top_on_the_structures_mesh": -0.2, "parting_Ru1–C2_Å": 3.76, "bonded": "Ru to 2 Ru and 2 Si; C to 1 Ru and 1 Si (×2); C to 1 Ru (×2); C to 1 Si"}}, "at_the_top": {"bonds_to_the_slab_Å": {"Ru1–Si(s)": [2.29, 2.7], "Ru1–Ru(s)": [2.84], "C2–Si(s)": [1.86], "C2–Ru(s)": [2.31], "C4–Ru(s)": [2.34], "C4–Si(s)": [2.41], "C5–Ru(s)": [2.27], "C8–Si(s)": [1.95], "C8–Ru(s)": [2.52], "C13–Ru(s)": [2.07]}, "own_bonds_Å": {"C2–C4": 1.5, "C4–C5": 1.4, "C4–C8": 1.5, "Ru1–C11": 1.91, "C11–O12": 1.16, "Ru1–C13": 2.08, "C13–O14": 1.18, "Ru1–C15": 1.89, "C15–O16": 1.16}, "bader_charge_e": -2.1, "bader_charges_e": {"Ru1": 0.17, "C2": -0.89, "C4": -0.09, "C5": -0.12, "C8": -0.63, "C11": 0.88, "O12": -1.1, "C13": 0.75, "O14": -1.09, "C15": 0.92, "O16": -1.11}, "work_function_eV": {"clean": 5.13, "with_it": 5.12}, "d_band_centre_of_the_bonded_atoms_when_clean_eV": -1.32, "largest_move_of_a_slab_atom_Å": 0.33, "wavenumbers_cm-1": "36i 47 57 75 81 88 104 172 190 212 218 236 297 311 346 368 370 394 409 421 454 459 472 492 527 546 608 649 668 745 822 879 932 987 1050 1111 1187 1325 1352 1457 1802 1947 1989 2649 2949 2979 3043 3144", "structure_Å": "Ru1 0.00 0.00 1.91; C2 2.82 1.91 1.48; H3 2.99 1.29 2.37; C4 2.74 3.39 1.75; C5 1.57 4.03 2.20; H6 1.65 5.01 2.67; H7 0.70 3.43 2.47; C8 4.04 4.12 1.67; H9 3.93 5.23 1.88; H10 4.84 3.76 2.34; C11 -0.77 1.37 3.00; O12 -1.20 2.14 3.74; C13 1.81 -1.02 2.05; O14 2.47 -1.34 2.97; C15 -0.82 -1.35 2.96; O16 -1.35 -2.14 3.61; Si(s) 1.53 1.46 0.22; Si(s) -0.86 -0.13 -0.20; Ru(s) 1.80 -1.05 -0.02; Ru(s) 4.11 0.85 -0.10; Si(s) 4.31 3.30 -0.08; Ru(s) 1.56 4.31 -0.05; Ru(s) 4.05 5.88 -0.14"}}, "notes": ["Whatever has over nine atoms other than H is in a wider cell than the rest. Each energy is taken against its own cell's clean slab."], "run_times": ["a search for a fragment's poses with the learned potential PET-MAD (128 atoms): 1,844 s on 16 vCPUs (AMD EPYC).", "a search for a step's saddles with the learned potential PET-MAD (128 atoms): 1,618 s on 16 vCPUs (AMD EPYC).", "rev-vdW-DF2 search for a saddle and its ends in our DFT code, with the learned potential PET-MAD choosing the steps (128 atoms): 965 s on 16 vCPUs (AMD EPYC).", "rev-vdW-DF2 relaxation of a slab in our DFT code (112 atoms): 51 s on 16 vCPUs (AMD EPYC).", "rev-vdW-DF2 single point on a slab in our DFT code, with a search for lower electronic states, 3 runs (112 to 128 atoms): 32 to 526 s each on 16 vCPUs (AMD EPYC, Intel Xeon).", "r²SCAN+rVV10 single point on a slab in our DFT code, with a search for lower electronic states, 2 runs (112 to 128 atoms): 232 to 458 s each on 16 vCPUs (AMD EPYC, Intel Xeon).", "optB88-vdW single point on a slab in our DFT code, with a search for lower electronic states, 2 runs (112 to 128 atoms): 64 to 93 s each on 16 vCPUs (AMD EPYC).", "RPBE single point on a slab in our DFT code, with a search for lower electronic states, 2 runs (112 to 128 atoms): 51 to 307 s each on 16 vCPUs (AMD EPYC, Intel Xeon).", "searches for saddles and their ends with a learned potential, and not DFT (128 atoms): 15 s on one shared H100.", "rev-vdW-DF2 force constants of an adsorbate by finite differences in our DFT code, 3 runs (128 atoms): 811 to 1,335 s each on 16 vCPUs (AMD EPYC)."]}